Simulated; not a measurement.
{"material": "amorphous Zr₀.₇Al₀.₃O₁.₅₉N₀.₁₈ on GaN", "family": "amorphous insulators on GaN and silicon carbide", "design": {"channel": "GaN", "host": "Zr", "guest": "Al", "share": 0.3, "nitrogen": 0.1}, "what": "one periodic stack of amorphous Zr₀.₇Al₀.₃O₁.₅₉N₀.₁₈ and GaN(0001), with two interfaces", "formula": "Al12Ga120Zr28H18N128O71", "method": "Quenched from the melt with the learned potential PET-MAD, and partly relaxed in r²SCAN with the channel's inner planes held. The barriers use this stack's line-up, HSE06 edges for the channel, and dielectric-dependent PBE0 edges for the vibrating glass. The channel is two mirrored halves, whose backs are capped with hydrogen and face each other across a gap.", "check_against_measurements": {"summary": "Barriers for holes were compared with 18 photoemission values from three groups, mostly of simple oxides on GaN. A change of insulator within one group's values was 0.63 eV off, against 1.03 eV for predicting no change, but among the metal oxides alone it was hardly better than predicting no change. Barriers for electrons failed the same check (1.6 eV off, no better than no change), and oxynitrides, the interface's own dipole and the other properties are unchecked.", "properties": {"barrier for holes": {"bar": "missed, with an error in a change of 0.63 eV, where 0.5 was allowed and predicting no change gives 1.03", "least_change_taken_as_resolved": "0.65 eV"}}, "failed": {"barrier for electrons": "an error in a change of 1.63 eV, against a bar of 0.50 and 1.60 for predicting no change"}}, "known_limit": "Against 12 measured cases on GaN and SiC, ten of this method's conduction edges were within about 0.8 eV, as often high as low. MgO's was about 3 eV too low, and that of an oxide of Al and Ti 1.5 eV too high. So a change in the barrier for electrons between insulators was no better than predicting none.", "caveats": ["By our own rule, a cell is partly crystallised if its cations' strongest Bragg peak is over half a perfect crystal's. Glassy ones have 0.15 to 0.4 of it, and some lie between.", "The hybrid's gaps of these glasses can miss those of real films by about 2 eV either way. Silica's is 9.9 eV against a measured 8.9 (Afanas'ev and Stesmans, 2000), and MgO's barriers on GaN are 2.3 eV for holes and 0.1 for electrons, against a measured 1.2 and 2.8 (Supardan and colleagues, 2019)."], "against_photoemission": "This very pair wasn't compared. In the check's ZrO₂ on GaN, the insulator's conduction edge over the channel's valence edge is 0.32 eV below one group's measured value, and the barrier for holes is 0.75 eV above one group's measured value. Nitrogen moves the valence edge, and this design may miss by another amount.", "quench_ps": 13.8, "partly_crystallised": false, "strongest_bragg_peak_of_the_cations": 0.291, "barriers_ev": {"electrons": 1.453, "holes": 0.504}, "r2scan_gap_at_one_k_point_ev": 2.228, "largest_force_left_ev_angstrom": 0.105, "structure_from_learned_potential": {"lattice_angstrom": [[9.567, 5.524, 0.0], [-9.567, 5.524, 0.0], [0.0, 0.0, 46.218]], "sites_fractional": [["Ga", 0.0005, 0.4995, 0.6093], ["Ga", 0.1665, 0.8373, 0.6058], ["Ga", 0.9917, 0.9981, 0.6057], ["Ga", 0.1607, 0.3285, 0.6078], ["Ga", 0.3284, 0.6673, 0.6064], ["Ga", 0.3251, 0.1641, 0.6072], ["Ga", 0.4929, 0.5003, 0.6086], ["Ga", 0.6616, 0.8314, 0.6053], ["Ga", 0.497, 0.0043, 0.6064], ["Ga", 0.6655, 0.3355, 0.6087], ["Ga", 0.8276, 0.664, 0.6066], ["Ga", 0.8279, 0.168, 0.6069], ["N", 0.1623, 0.6673, 0.5929], ["N", 0.3309, 0.0031, 0.592], ["N", 0.1613, 0.1651, 0.5926], ["N", 0.3268, 0.4978, 0.5939], ["N", 0.4947, 0.8349, 0.5933], ["N", 0.4957, 0.3335, 0.5956], ["N", 0.66, 0.6618, 0.5925], ["N", 0.8275, 0.0017, 0.5922], ["N", 0.6643, 0.1699, 0.593], ["N", 0.8332, 0.4991, 0.5937], ["N", 0.9955, 0.8319, 0.5937], ["N", 0.997, 0.3323, 0.5939], ["Ga", 0.1657, 0.6662, 0.551], ["Ga", 0.3333, 0.0007, 0.5504], ["Ga", 0.1663, 0.1668, 0.5507], ["Ga", 0.3327, 0.4994, 0.5513], ["Ga", 0.4992, 0.8337, 0.5509], ["Ga", 0.4999, 0.3335, 0.5519], ["Ga", 0.6656, 0.6654, 0.5507], ["Ga", 0.8328, 0.0008, 0.5505], ["Ga", 0.6667, 0.1675, 0.5509], ["Ga", 0.8338, 0.4995, 0.5515], ["Ga", 0.9994, 0.8329, 0.5509], ["Ga", 0.9998, 0.3334, 0.5514], ["N", 0.0, 0.5, 0.537], ["N", 0.1667, 0.8333, 0.537], ["N", 0.0, 0.0, 0.537], ["N", 0.1667, 0.3333, 0.537], ["N", 0.3333, 0.6667, 0.537], ["N", 0.3333, 0.1667, 0.537], ["N", 0.5, 0.5, 0.537], ["N", 0.6667, 0.8333, 0.537], ["N", 0.5, 0.0, 0.537], ["N", 0.6667, 0.3333, 0.537], ["N", 0.8333, 0.6667, 0.537], ["N", 0.8333, 0.1667, 0.537], ["Ga", 0.0, 0.5, 0.4947], ["Ga", 0.1667, 0.8333, 0.4947], ["Ga", 0.0, 0.0, 0.4947], ["Ga", 0.1667, 0.3333, 0.4947], ["Ga", 0.3333, 0.6667, 0.4947], ["Ga", 0.3333, 0.1667, 0.4947], ["Ga", 0.5, 0.5, 0.4947], ["Ga", 0.6667, 0.8333, 0.4947], ["Ga", 0.5, 0.0, 0.4947], ["Ga", 0.6667, 0.3333, 0.4947], ["Ga", 0.8333, 0.6667, 0.4947], ["Ga", 0.8333, 0.1667, 0.4947], ["N", 0.1667, 0.6667, 0.4808], ["N", 0.3333, 1.0, 0.4808], ["N", 0.1667, 0.1667, 0.4808], ["N", 0.3333, 0.5, 0.4808], ["N", 0.5, 0.8333, 0.4808], ["N", 0.5, 0.3333, 0.4808], ["N", 0.6667, 0.6667, 0.4808], ["N", 0.8333, 1.0, 0.4808], ["N", 0.6667, 0.1667, 0.4808], ["N", 0.8333, 0.5, 0.4808], ["N", 0.0, 0.8333, 0.4808], ["N", 1.0, 0.3333, 0.4808], ["Ga", 0.1667, 0.6667, 0.4385], ["Ga", 0.3333, 1.0, 0.4385], ["Ga", 0.1667, 0.1667, 0.4385], ["Ga", 0.3333, 0.5, 0.4385], ["Ga", 0.5, 0.8333, 0.4385], ["Ga", 0.5, 0.3333, 0.4385], ["Ga", 0.6667, 0.6667, 0.4385], ["Ga", 0.8333, 1.0, 0.4385], ["Ga", 0.6667, 0.1667, 0.4385], ["Ga", 0.8333, 0.5, 0.4385], ["Ga", 0.0, 0.8333, 0.4385], ["Ga", 1.0, 0.3333, 0.4385], ["N", 0.0, 0.5, 0.4246], ["N", 0.1667, 0.8333, 0.4246], ["N", 0.0, 0.0, 0.4246], ["N", 0.1667, 0.3333, 0.4246], ["N", 0.3333, 0.6667, 0.4246], ["N", 0.3333, 0.1667, 0.4246], ["N", 0.5, 0.5, 0.4246], ["N", 0.6667, 0.8333, 0.4246], ["N", 0.5, 0.0, 0.4246], ["N", 0.6667, 0.3333, 0.4246], ["N", 0.8333, 0.6667, 0.4246], ["N", 0.8333, 0.1667, 0.4246], ["Ga", 0.0, 0.5, 0.3823], ["Ga", 0.1667, 0.8333, 0.3823], ["Ga", 0.0, 0.0, 0.3823], ["Ga", 0.1667, 0.3333, 0.3823], ["Ga", 0.3333, 0.6667, 0.3823], ["Ga", 0.3333, 0.1667, 0.3823], ["Ga", 0.5, 0.5, 0.3823], ["Ga", 0.6667, 0.8333, 0.3823], ["Ga", 0.5, 0.0, 0.3823], ["Ga", 0.6667, 0.3333, 0.3823], ["Ga", 0.8333, 0.6667, 0.3823], ["Ga", 0.8333, 0.1667, 0.3823], ["N", 0.1667, 0.6667, 0.3684], ["N", 0.3333, 1.0, 0.3684], ["N", 0.1667, 0.1667, 0.3684], ["N", 0.3333, 0.5, 0.3684], ["N", 0.5, 0.8333, 0.3684], ["N", 0.5, 0.3333, 0.3684], ["N", 0.6667, 0.6667, 0.3684], ["N", 0.8333, 1.0, 0.3684], ["N", 0.6667, 0.1667, 0.3684], ["N", 0.8333, 0.5, 0.3684], ["N", 0.0, 0.8333, 0.3684], ["N", 1.0, 0.3333, 0.3684], ["H", 0.3333, 1.0, 0.3464], ["H", 0.1667, 0.1667, 0.3464], ["H", 0.3333, 0.5, 0.3464], ["H", 0.5, 0.8333, 0.3464], ["H", 0.6667, 0.6667, 0.3464], ["H", 0.6667, 0.1667, 0.3464], ["H", 0.8333, 0.5, 0.3464], ["H", 0.0, 0.8333, 0.3464], ["H", 1.0, 0.3333, 0.3464], ["Ga", 0.0194, 0.509, 0.0028], ["Ga", 0.1673, 0.8384, 0.0011], ["Ga", 0.004, 0.0069, 0.9997], ["Ga", 0.1666, 0.3344, 0.0007], ["Ga", 0.3182, 0.6609, 0.003], ["Ga", 0.339, 0.1721, 0.0065], ["Ga", 0.495, 0.5076, 0.9977], ["Ga", 0.6698, 0.8313, 0.9992], ["Ga", 0.5087, 0.0053, 0.9936], ["Ga", 0.6784, 0.3466, 0.9957], ["Ga", 0.8411, 0.6746, 0.9989], ["Ga", 0.8355, 0.171, 0.0015], ["N", 0.169, 0.6812, 0.0183], ["N", 0.3424, 0.0052, 0.0118], ["N", 0.1705, 0.1691, 0.0148], ["N", 0.3322, 0.5007, 0.0152], ["N", 0.4976, 0.8327, 0.01], ["N", 0.506, 0.3431, 0.0112], ["N", 0.6674, 0.6637, 0.0133], ["N", 0.8335, 0.001, 0.0137], ["N", 0.6646, 0.1716, 0.0123], ["N", 0.8454, 0.5075, 0.0125], ["N", 0.0026, 0.8416, 0.0141], ["N", 0.0027, 0.3346, 0.0154], ["Ga", 0.1666, 0.6679, 0.0586], ["Ga", 0.3352, 0.9987, 0.0559], ["Ga", 0.1654, 0.1664, 0.0571], ["Ga", 0.3337, 0.4995, 0.0567], ["Ga", 0.5003, 0.8344, 0.0548], ["Ga", 0.5036, 0.3373, 0.0557], ["Ga", 0.6668, 0.6661, 0.0556], ["Ga", 0.8333, 0.9998, 0.056], ["Ga", 0.6654, 0.1673, 0.0548], ["Ga", 0.8348, 0.5011, 0.0553], ["Ga", 0.9999, 0.8339, 0.0561], ["Ga", 0.0003, 0.3333, 0.057], ["N", 0.0, 0.5, 0.07], ["N", 0.1667, 0.8333, 0.07], ["N", 0.0, 0.0, 0.07], ["N", 0.1667, 0.3333, 0.07], ["N", 0.3333, 0.6667, 0.07], ["N", 0.3333, 0.1667, 0.07], ["N", 0.5, 0.5, 0.07], ["N", 0.6667, 0.8333, 0.07], ["N", 0.5, 0.0, 0.07], ["N", 0.6667, 0.3333, 0.07], ["N", 0.8333, 0.6667, 0.07], ["N", 0.8333, 0.1667, 0.07], ["Ga", 0.0, 0.5, 0.1124], ["Ga", 0.1667, 0.8333, 0.1124], ["Ga", 0.0, 0.0, 0.1124], ["Ga", 0.1667, 0.3333, 0.1124], ["Ga", 0.3333, 0.6667, 0.1124], ["Ga", 0.3333, 0.1667, 0.1124], ["Ga", 0.5, 0.5, 0.1124], ["Ga", 0.6667, 0.8333, 0.1124], ["Ga", 0.5, 0.0, 0.1124], ["Ga", 0.6667, 0.3333, 0.1124], ["Ga", 0.8333, 0.6667, 0.1124], ["Ga", 0.8333, 0.1667, 0.1124], ["N", 0.1667, 0.6667, 0.1262], ["N", 0.3333, 1.0, 0.1262], ["N", 0.1667, 0.1667, 0.1262], ["N", 0.3333, 0.5, 0.1262], ["N", 0.5, 0.8333, 0.1262], ["N", 0.5, 0.3333, 0.1262], ["N", 0.6667, 0.6667, 0.1262], ["N", 0.8333, 1.0, 0.1262], ["N", 0.6667, 0.1667, 0.1262], ["N", 0.8333, 0.5, 0.1262], ["N", 0.0, 0.8333, 0.1262], ["N", 1.0, 0.3333, 0.1262], ["Ga", 0.1667, 0.6667, 0.1686], ["Ga", 0.3333, 1.0, 0.1686], ["Ga", 0.1667, 0.1667, 0.1686], ["Ga", 0.3333, 0.5, 0.1686], ["Ga", 0.5, 0.8333, 0.1686], ["Ga", 0.5, 0.3333, 0.1686], ["Ga", 0.6667, 0.6667, 0.1686], ["Ga", 0.8333, 1.0, 0.1686], ["Ga", 0.6667, 0.1667, 0.1686], ["Ga", 0.8333, 0.5, 0.1686], ["Ga", 0.0, 0.8333, 0.1686], ["Ga", 1.0, 0.3333, 0.1686], ["N", 0.0, 0.5, 0.1824], ["N", 0.1667, 0.8333, 0.1824], ["N", 0.0, 0.0, 0.1824], ["N", 0.1667, 0.3333, 0.1824], ["N", 0.3333, 0.6667, 0.1824], ["N", 0.3333, 0.1667, 0.1824], ["N", 0.5, 0.5, 0.1824], ["N", 0.6667, 0.8333, 0.1824], ["N", 0.5, 0.0, 0.1824], ["N", 0.6667, 0.3333, 0.1824], ["N", 0.8333, 0.6667, 0.1824], ["N", 0.8333, 0.1667, 0.1824], ["Ga", 0.0, 0.5, 0.2248], ["Ga", 0.1667, 0.8333, 0.2248], ["Ga", 0.0, 0.0, 0.2248], ["Ga", 0.1667, 0.3333, 0.2248], ["Ga", 0.3333, 0.6667, 0.2248], ["Ga", 0.3333, 0.1667, 0.2248], ["Ga", 0.5, 0.5, 0.2248], ["Ga", 0.6667, 0.8333, 0.2248], ["Ga", 0.5, 0.0, 0.2248], ["Ga", 0.6667, 0.3333, 0.2248], ["Ga", 0.8333, 0.6667, 0.2248], ["Ga", 0.8333, 0.1667, 0.2248], ["N", 0.1667, 0.6667, 0.2386], ["N", 0.3333, 1.0, 0.2386], ["N", 0.1667, 0.1667, 0.2386], ["N", 0.3333, 0.5, 0.2386], ["N", 0.5, 0.8333, 0.2386], ["N", 0.5, 0.3333, 0.2386], ["N", 0.6667, 0.6667, 0.2386], ["N", 0.8333, 1.0, 0.2386], ["N", 0.6667, 0.1667, 0.2386], ["N", 0.8333, 0.5, 0.2386], ["N", 0.0, 0.8333, 0.2386], ["N", 1.0, 0.3333, 0.2386], ["H", 0.3333, 1.0, 0.2607], ["H", 0.1667, 0.1667, 0.2607], ["H", 0.3333, 0.5, 0.2607], ["H", 0.5, 0.8333, 0.2607], ["H", 0.6667, 0.6667, 0.2607], ["H", 0.6667, 0.1667, 0.2607], ["H", 0.8333, 0.5, 0.2607], ["H", 0.0, 0.8333, 0.2607], ["H", 1.0, 0.3333, 0.2607], ["N", 0.1152, 0.6626, 0.7531], ["Zr", 0.6259, 0.8489, 0.7703], ["Zr", 0.8437, 0.1062, 0.8779], ["O", 0.9815, 0.0121, 0.6452], ["O", 0.2697, 0.5074, 0.77], ["O", 0.0802, 0.0244, 0.8157], ["O", 0.2935, 0.9859, 0.7473], ["O", 0.3772, 0.1677, 0.7986], ["O", 0.8455, 0.1911, 0.9629], ["O", 0.5916, 0.6477, 0.7516], ["N", 0.1245, 0.0924, 0.7563], ["Zr", 0.0377, 0.3734, 0.8343], ["O", 0.822, 0.5964, 0.8443], ["Zr", 0.9698, 0.9755, 0.7239], ["O", 0.8267, 0.9787, 0.7511], ["O", 0.0221, 0.517, 0.8625], ["O", 0.8858, 0.3037, 0.9072], ["O", 0.1075, 0.5666, 0.8117], ["O", 0.1526, 0.5957, 0.9155], ["Zr", 0.2493, 0.513, 0.9393], ["Al", 0.1792, 0.6936, 0.6631], ["O", 0.4882, 0.6767, 0.6929], ["O", 0.1694, 0.8176, 0.9626], ["O", 0.2072, 0.8514, 0.6453], ["Al", 0.9629, 0.6771, 0.7653], ["Zr", 0.0212, 0.6709, 0.836], ["O", 0.3095, 0.6547, 0.6467], ["Zr", 0.5635, 0.6746, 0.9268], ["O", 0.6667, 0.3651, 0.8854], ["Zr", 0.3068, 0.1551, 0.7289], ["O", 0.9313, 0.0863, 0.9155], ["O", 0.429, 0.8152, 0.8664], ["O", 0.3073, 0.911, 0.9079], ["Zr", 0.5083, 0.9572, 0.8243], ["O", 0.8283, 0.2546, 0.851], ["N", 0.6759, 0.8254, 0.645], ["Al", 0.3406, 0.0158, 0.6635], ["Zr", 0.4787, 0.9091, 0.9107], ["O", 0.6957, 0.8107, 0.9604], ["N", 0.8358, 0.3375, 0.6954], ["O", 0.3231, 0.8286, 0.6904], ["O", 0.6328, 0.6939, 0.85], ["O", 0.0476, 0.6833, 0.6894], ["O", 0.1216, 0.8395, 0.8596], ["Al", 0.4769, 0.8308, 0.705], ["O", 0.1677, 0.5485, 0.9744], ["O", 0.6768, 0.8666, 0.9075], ["O", 0.4314, 0.3698, 0.7346], ["O", 0.6885, 0.9777, 0.8463], ["Zr", 0.1715, 0.8005, 0.7229], ["O", 0.1737, 0.3131, 0.9616], ["Al", 0.3492, 0.5467, 0.6685], ["O", 0.1932, 0.1509, 0.9048], ["Zr", 0.7265, 0.2204, 0.937], ["Zr", 0.6592, 0.5288, 0.8696], ["O", 0.9917, 0.141, 0.6923], ["O", 0.8929, 0.9466, 0.8631], ["O", 0.6873, 0.3456, 0.649], ["Zr", 0.2096, 0.9881, 0.7901], ["O", 0.6443, 0.102, 0.8951], ["O", 0.8616, 0.6971, 0.9593], ["Zr", 0.3671, 0.5452, 0.7341], ["Zr", 0.6433, 0.5103, 0.7406], ["Zr", 0.4327, 0.6513, 0.8512], ["O", 0.274, 0.1598, 0.8549], ["O", 0.5315, 0.1472, 0.8429], ["O", 0.7005, 0.6125, 0.9126], ["O", 0.4108, 0.7255, 0.9324], ["N", 0.7015, 0.3764, 0.9553], ["N", 0.0248, 0.5078, 0.6503], ["O", 0.1701, 0.3593, 0.9103], ["O", 0.4672, 0.7455, 0.8096], ["O", 0.4751, 0.5167, 0.6494], ["O", 0.3118, 0.876, 0.8049], ["O", 0.6105, 0.0039, 0.7878], ["Zr", 0.2708, 0.3284, 0.8757], ["O", 0.0194, 0.0291, 0.9598], ["Al", 0.7527, 0.8628, 0.8387], ["O", 0.4961, 0.0473, 0.6451], ["O", 0.4376, 0.5391, 0.891], ["Al", 0.6738, 0.2328, 0.8675], ["Al", 0.426, 0.2251, 0.8339], ["O", 0.9241, 0.581, 0.9141], ["Zr", 0.0939, 0.9972, 0.871], ["N", 0.4332, 0.7688, 0.7438], ["Al", 0.1324, 0.1363, 0.6639], ["Zr", 0.1196, 0.7719, 0.9233], ["Zr", 0.6482, 0.1829, 0.6773], ["Al", 0.7841, 0.5465, 0.9367], ["O", 0.8149, 0.1697, 0.6483], ["O", 0.8032, 0.8462, 0.6963], ["O", 0.281, 0.1287, 0.6469], ["Zr", 0.9694, 0.0701, 0.7883], ["O", 0.1573, 0.3043, 0.6486], ["O", 0.7947, 0.536, 0.7654], ["O", 0.6304, 0.9898, 0.6934], ["O", 0.0093, 0.8688, 0.9092], ["O", 0.8031, 0.6382, 0.6465], ["Zr", 0.0239, 0.3469, 0.6795], ["Al", 0.1004, 0.19, 0.9325], ["Zr", 0.867, 0.8929, 0.9325], ["O", 0.7844, 0.8807, 0.8017], ["O", 0.713, 0.5477, 0.7006], ["Zr", 0.6666, 0.674, 0.6706], ["O", 0.9866, 0.2457, 0.8003], ["N", 0.2203, 0.4674, 0.6989], ["Zr", 0.2641, 0.6799, 0.7817], ["O", 0.2546, 0.4647, 0.8454], ["O", 0.0264, 0.7705, 0.7975], ["O", 0.4816, 0.3951, 0.8478], ["O", 0.9881, 0.8067, 0.7374], ["O", 0.5433, 0.0272, 0.9525], ["Al", 0.9898, 0.4799, 0.8991], ["O", 0.4455, 0.1322, 0.6945], ["Zr", 0.8583, 0.5123, 0.6741], ["O", 0.4524, 0.533, 0.9591], ["O", 0.1653, 0.0547, 0.697], ["O", 0.0514, 0.2263, 0.8617], ["Zr", 0.7987, 0.9926, 0.6685]]}, "structure_after_r2scan": {"lattice_angstrom": [[9.567, 5.524, 0.0], [-9.567, 5.524, 0.0], [0.0, 0.0, 46.218]], "sites_fractional": [["Ga", 0.0031, 0.4969, 0.6095], ["Ga", 0.169, 0.835, 0.6066], ["Ga", 0.9938, 0.9958, 0.6057], ["Ga", 0.1616, 0.3258, 0.6078], ["Ga", 0.331, 0.6647, 0.6065], ["Ga", 0.3267, 0.1631, 0.6068], ["Ga", 0.4951, 0.4982, 0.6085], ["Ga", 0.6644, 0.829, 0.6059], ["Ga", 0.4989, 0.0023, 0.6061], ["Ga", 0.6679, 0.3329, 0.6088], ["Ga", 0.83, 0.6609, 0.6066], ["Ga", 0.8287, 0.1645, 0.6069], ["N", 0.1652, 0.666, 0.5933], ["N", 0.332, 0.001, 0.5922], ["N", 0.1627, 0.1632, 0.5924], ["N", 0.3284, 0.4952, 0.5939], ["N", 0.4973, 0.8329, 0.5935], ["N", 0.498, 0.3317, 0.5955], ["N", 0.6624, 0.6595, 0.5926], ["N", 0.8295, 0.9992, 0.5922], ["N", 0.6659, 0.1679, 0.5929], ["N", 0.8354, 0.4965, 0.5938], ["N", 0.9981, 0.8297, 0.594], ["N", 0.998, 0.3294, 0.5939], ["Ga", 0.1659, 0.6662, 0.5512], ["Ga", 0.3331, 0.0002, 0.5505], ["Ga", 0.1663, 0.1667, 0.5507], ["Ga", 0.3327, 0.499, 0.5513], ["Ga", 0.4996, 0.8335, 0.551], ["Ga", 0.5003, 0.3335, 0.5519], ["Ga", 0.666, 0.6653, 0.5508], ["Ga", 0.8329, 0.0005, 0.5506], ["Ga", 0.667, 0.1674, 0.5509], ["Ga", 0.8341, 0.4992, 0.5516], ["Ga", 0.9998, 0.8326, 0.5512], ["Ga", 0.9999, 0.3332, 0.5515], ["N", 0.0, 0.5, 0.537], ["N", 0.1667, 0.8333, 0.537], ["N", 0.0, 0.0, 0.537], ["N", 0.1667, 0.3333, 0.537], ["N", 0.3333, 0.6667, 0.537], ["N", 0.3333, 0.1667, 0.537], ["N", 0.5, 0.5, 0.537], ["N", 0.6667, 0.8333, 0.537], ["N", 0.5, 0.0, 0.537], ["N", 0.6667, 0.3333, 0.537], ["N", 0.8333, 0.6667, 0.537], ["N", 0.8333, 0.1667, 0.537], ["Ga", 0.0, 0.5, 0.4947], ["Ga", 0.1667, 0.8333, 0.4947], ["Ga", 0.0, 0.0, 0.4947], ["Ga", 0.1667, 0.3333, 0.4947], ["Ga", 0.3333, 0.6667, 0.4947], ["Ga", 0.3333, 0.1667, 0.4947], ["Ga", 0.5, 0.5, 0.4947], ["Ga", 0.6667, 0.8333, 0.4947], ["Ga", 0.5, 0.0, 0.4947], ["Ga", 0.6667, 0.3333, 0.4947], ["Ga", 0.8333, 0.6667, 0.4947], ["Ga", 0.8333, 0.1667, 0.4947], ["N", 0.1667, 0.6667, 0.4808], ["N", 0.3333, 1.0, 0.4808], ["N", 0.1667, 0.1667, 0.4808], ["N", 0.3333, 0.5, 0.4808], ["N", 0.5, 0.8333, 0.4808], ["N", 0.5, 0.3333, 0.4808], ["N", 0.6667, 0.6667, 0.4808], ["N", 0.8333, 1.0, 0.4808], ["N", 0.6667, 0.1667, 0.4808], ["N", 0.8333, 0.5, 0.4808], ["N", 0.0, 0.8333, 0.4808], ["N", 1.0, 0.3333, 0.4808], ["Ga", 0.1667, 0.6667, 0.4385], ["Ga", 0.3333, 1.0, 0.4385], ["Ga", 0.1667, 0.1667, 0.4385], ["Ga", 0.3333, 0.5, 0.4385], ["Ga", 0.5, 0.8333, 0.4385], ["Ga", 0.5, 0.3333, 0.4385], ["Ga", 0.6667, 0.6667, 0.4385], ["Ga", 0.8333, 1.0, 0.4385], ["Ga", 0.6667, 0.1667, 0.4385], ["Ga", 0.8333, 0.5, 0.4385], ["Ga", 0.0, 0.8333, 0.4385], ["Ga", 1.0, 0.3333, 0.4385], ["N", 0.0, 0.5, 0.4246], ["N", 0.1667, 0.8333, 0.4246], ["N", 0.0, 0.0, 0.4246], ["N", 0.1667, 0.3333, 0.4246], ["N", 0.3333, 0.6667, 0.4246], ["N", 0.3333, 0.1667, 0.4246], ["N", 0.5, 0.5, 0.4246], ["N", 0.6667, 0.8333, 0.4246], ["N", 0.5, 0.0, 0.4246], ["N", 0.6667, 0.3333, 0.4246], ["N", 0.8333, 0.6667, 0.4246], ["N", 0.8333, 0.1667, 0.4246], ["Ga", 0.0, 0.5, 0.3823], ["Ga", 0.1667, 0.8333, 0.3823], ["Ga", 0.0, 0.0, 0.3823], ["Ga", 0.1667, 0.3333, 0.3823], ["Ga", 0.3333, 0.6667, 0.3823], ["Ga", 0.3333, 0.1667, 0.3823], ["Ga", 0.5, 0.5, 0.3823], ["Ga", 0.6667, 0.8333, 0.3823], ["Ga", 0.5, 0.0, 0.3823], ["Ga", 0.6667, 0.3333, 0.3823], ["Ga", 0.8333, 0.6667, 0.3823], ["Ga", 0.8333, 0.1667, 0.3823], ["N", 0.1667, 0.6667, 0.3684], ["N", 0.3333, 1.0, 0.3684], ["N", 0.1667, 0.1667, 0.3684], ["N", 0.3333, 0.5, 0.3684], ["N", 0.5, 0.8333, 0.3684], ["N", 0.5, 0.3333, 0.3684], ["N", 0.6667, 0.6667, 0.3684], ["N", 0.8333, 1.0, 0.3684], ["N", 0.6667, 0.1667, 0.3684], ["N", 0.8333, 0.5, 0.3684], ["N", 0.0, 0.8333, 0.3684], ["N", 1.0, 0.3333, 0.3684], ["H", 0.3333, 1.0, 0.3464], ["H", 0.1667, 0.1667, 0.3464], ["H", 0.3333, 0.5, 0.3464], ["H", 0.5, 0.8333, 0.3464], ["H", 0.6667, 0.6667, 0.3464], ["H", 0.6667, 0.1667, 0.3464], ["H", 0.8333, 0.5, 0.3464], ["H", 0.0, 0.8333, 0.3464], ["H", 1.0, 0.3333, 0.3464], ["Ga", 0.0205, 0.5077, 0.0017], ["Ga", 0.166, 0.8351, 0.0007], ["Ga", 0.0038, 0.0054, 0.0002], ["Ga", 0.1679, 0.3342, 0.0003], ["Ga", 0.3187, 0.6586, 0.002], ["Ga", 0.338, 0.1708, 0.006], ["Ga", 0.4954, 0.5061, 0.9981], ["Ga", 0.6693, 0.8297, 0.9993], ["Ga", 0.5083, 0.0032, 0.9936], ["Ga", 0.6784, 0.3434, 0.9959], ["Ga", 0.8393, 0.6713, 0.9988], ["Ga", 0.8357, 0.1691, 0.0015], ["N", 0.1695, 0.6786, 0.0178], ["N", 0.341, 0.0033, 0.0114], ["N", 0.1703, 0.1682, 0.015], ["N", 0.3327, 0.4996, 0.0153], ["N", 0.4976, 0.8311, 0.0102], ["N", 0.506, 0.3411, 0.0115], ["N", 0.6675, 0.6627, 0.0136], ["N", 0.8333, 0.9993, 0.0139], ["N", 0.6647, 0.1693, 0.0124], ["N", 0.846, 0.506, 0.0125], ["N", 0.0017, 0.8389, 0.014], ["N", 0.0032, 0.3337, 0.0151], ["Ga", 0.1666, 0.6676, 0.0582], ["Ga", 0.335, 0.9984, 0.0556], ["Ga", 0.1656, 0.1667, 0.057], ["Ga", 0.3335, 0.4996, 0.0566], ["Ga", 0.4998, 0.8338, 0.0546], ["Ga", 0.5034, 0.337, 0.0556], ["Ga", 0.6669, 0.6659, 0.0556], ["Ga", 0.8331, 0.9997, 0.056], ["Ga", 0.6654, 0.167, 0.0548], ["Ga", 0.8354, 0.5011, 0.0551], ["Ga", 0.9997, 0.8335, 0.0559], ["Ga", 0.0004, 0.3334, 0.0567], ["N", 0.0, 0.5, 0.07], ["N", 0.1667, 0.8333, 0.07], ["N", 0.0, 0.0, 0.07], ["N", 0.1667, 0.3333, 0.07], ["N", 0.3333, 0.6667, 0.07], ["N", 0.3333, 0.1667, 0.07], ["N", 0.5, 0.5, 0.07], ["N", 0.6667, 0.8333, 0.07], ["N", 0.5, 0.0, 0.07], ["N", 0.6667, 0.3333, 0.07], ["N", 0.8333, 0.6667, 0.07], ["N", 0.8333, 0.1667, 0.07], ["Ga", 0.0, 0.5, 0.1124], ["Ga", 0.1667, 0.8333, 0.1124], ["Ga", 0.0, 0.0, 0.1124], ["Ga", 0.1667, 0.3333, 0.1124], ["Ga", 0.3333, 0.6667, 0.1124], ["Ga", 0.3333, 0.1667, 0.1124], ["Ga", 0.5, 0.5, 0.1124], ["Ga", 0.6667, 0.8333, 0.1124], ["Ga", 0.5, 0.0, 0.1124], ["Ga", 0.6667, 0.3333, 0.1124], ["Ga", 0.8333, 0.6667, 0.1124], ["Ga", 0.8333, 0.1667, 0.1124], ["N", 0.1667, 0.6667, 0.1262], ["N", 0.3333, 1.0, 0.1262], ["N", 0.1667, 0.1667, 0.1262], ["N", 0.3333, 0.5, 0.1262], ["N", 0.5, 0.8333, 0.1262], ["N", 0.5, 0.3333, 0.1262], ["N", 0.6667, 0.6667, 0.1262], ["N", 0.8333, 1.0, 0.1262], ["N", 0.6667, 0.1667, 0.1262], ["N", 0.8333, 0.5, 0.1262], ["N", 0.0, 0.8333, 0.1262], ["N", 1.0, 0.3333, 0.1262], ["Ga", 0.1667, 0.6667, 0.1686], ["Ga", 0.3333, 1.0, 0.1686], ["Ga", 0.1667, 0.1667, 0.1686], ["Ga", 0.3333, 0.5, 0.1686], ["Ga", 0.5, 0.8333, 0.1686], ["Ga", 0.5, 0.3333, 0.1686], ["Ga", 0.6667, 0.6667, 0.1686], ["Ga", 0.8333, 1.0, 0.1686], ["Ga", 0.6667, 0.1667, 0.1686], ["Ga", 0.8333, 0.5, 0.1686], ["Ga", 0.0, 0.8333, 0.1686], ["Ga", 1.0, 0.3333, 0.1686], ["N", 0.0, 0.5, 0.1824], ["N", 0.1667, 0.8333, 0.1824], ["N", 0.0, 0.0, 0.1824], ["N", 0.1667, 0.3333, 0.1824], ["N", 0.3333, 0.6667, 0.1824], ["N", 0.3333, 0.1667, 0.1824], ["N", 0.5, 0.5, 0.1824], ["N", 0.6667, 0.8333, 0.1824], ["N", 0.5, 0.0, 0.1824], ["N", 0.6667, 0.3333, 0.1824], ["N", 0.8333, 0.6667, 0.1824], ["N", 0.8333, 0.1667, 0.1824], ["Ga", 0.0, 0.5, 0.2248], ["Ga", 0.1667, 0.8333, 0.2248], ["Ga", 0.0, 0.0, 0.2248], ["Ga", 0.1667, 0.3333, 0.2248], ["Ga", 0.3333, 0.6667, 0.2248], ["Ga", 0.3333, 0.1667, 0.2248], ["Ga", 0.5, 0.5, 0.2248], ["Ga", 0.6667, 0.8333, 0.2248], ["Ga", 0.5, 0.0, 0.2248], ["Ga", 0.6667, 0.3333, 0.2248], ["Ga", 0.8333, 0.6667, 0.2248], ["Ga", 0.8333, 0.1667, 0.2248], ["N", 0.1667, 0.6667, 0.2386], ["N", 0.3333, 1.0, 0.2386], ["N", 0.1667, 0.1667, 0.2386], ["N", 0.3333, 0.5, 0.2386], ["N", 0.5, 0.8333, 0.2386], ["N", 0.5, 0.3333, 0.2386], ["N", 0.6667, 0.6667, 0.2386], ["N", 0.8333, 1.0, 0.2386], ["N", 0.6667, 0.1667, 0.2386], ["N", 0.8333, 0.5, 0.2386], ["N", 0.0, 0.8333, 0.2386], ["N", 1.0, 0.3333, 0.2386], ["H", 0.3333, 1.0, 0.2607], ["H", 0.1667, 0.1667, 0.2607], ["H", 0.3333, 0.5, 0.2607], ["H", 0.5, 0.8333, 0.2607], ["H", 0.6667, 0.6667, 0.2607], ["H", 0.6667, 0.1667, 0.2607], ["H", 0.8333, 0.5, 0.2607], ["H", 0.0, 0.8333, 0.2607], ["H", 1.0, 0.3333, 0.2607], ["N", 0.1243, 0.6546, 0.7534], ["Zr", 0.6319, 0.8355, 0.7713], ["Zr", 0.8439, 0.0892, 0.878], ["O", 0.9835, 0.0049, 0.6452], ["O", 0.2764, 0.4947, 0.7698], ["O", 0.0868, 0.0103, 0.8159], ["O", 0.3018, 0.9786, 0.7472], ["O", 0.38, 0.1518, 0.8002], ["O", 0.8464, 0.1837, 0.9628], ["O", 0.601, 0.6365, 0.7524], ["N", 0.1277, 0.0802, 0.7564], ["Zr", 0.0398, 0.3584, 0.8345], ["O", 0.8269, 0.583, 0.8434], ["Zr", 0.9733, 0.9629, 0.7241], ["O", 0.8312, 0.9639, 0.7519], ["O", 0.0213, 0.5021, 0.8625], ["O", 0.8828, 0.2932, 0.9071], ["O", 0.1122, 0.5526, 0.8118], ["O", 0.1492, 0.5855, 0.9153], ["Zr", 0.2508, 0.5044, 0.9378], ["Al", 0.186, 0.6882, 0.6638], ["O", 0.4964, 0.6684, 0.6937], ["O", 0.1592, 0.8042, 0.9623], ["O", 0.2131, 0.8483, 0.6463], ["Al", 0.9698, 0.6651, 0.7654], ["Zr", 0.0272, 0.6589, 0.8359], ["O", 0.3158, 0.6504, 0.6467], ["Zr", 0.5643, 0.6667, 0.9267], ["O", 0.6726, 0.3511, 0.8855], ["Zr", 0.3104, 0.1457, 0.7288], ["O", 0.9311, 0.0774, 0.9159], ["O", 0.4257, 0.8017, 0.8673], ["O", 0.3054, 0.9073, 0.9082], ["Zr", 0.5113, 0.9456, 0.8246], ["O", 0.8296, 0.2365, 0.8508], ["N", 0.6811, 0.8192, 0.6453], ["Al", 0.3431, 0.0187, 0.6625], ["Zr", 0.4731, 0.9002, 0.9102], ["O", 0.6938, 0.8092, 0.9607], ["N", 0.8398, 0.3287, 0.695], ["O", 0.3256, 0.8058, 0.692], ["O", 0.6301, 0.6773, 0.8521], ["O", 0.0519, 0.6738, 0.6899], ["O", 0.1195, 0.8238, 0.8613], ["Al", 0.4839, 0.8206, 0.7062], ["O", 0.1718, 0.5444, 0.9736], ["O", 0.6867, 0.8538, 0.9071], ["O", 0.4376, 0.3593, 0.7347], ["O", 0.6856, 0.9583, 0.8472], ["Zr", 0.1784, 0.7906, 0.723], ["O", 0.179, 0.3091, 0.9615], ["Al", 0.3585, 0.5462, 0.6689], ["O", 0.192, 0.1409, 0.9061], ["Zr", 0.7258, 0.2109, 0.937], ["Zr", 0.6671, 0.5143, 0.8692], ["O", 0.9964, 0.1351, 0.6923], ["O", 0.8949, 0.9327, 0.8629], ["O", 0.6912, 0.3385, 0.6489], ["Zr", 0.2158, 0.9745, 0.7901], ["O", 0.6451, 0.087, 0.8953], ["O", 0.8509, 0.6871, 0.959], ["Zr", 0.3765, 0.5341, 0.7343], ["Zr", 0.6514, 0.4989, 0.7411], ["Zr", 0.4305, 0.6374, 0.8521], ["O", 0.2776, 0.1484, 0.8567], ["O", 0.534, 0.1334, 0.8437], ["O", 0.6864, 0.5865, 0.9124], ["O", 0.4123, 0.7199, 0.9319], ["N", 0.7044, 0.3676, 0.9556], ["N", 0.0306, 0.5029, 0.6504], ["O", 0.1602, 0.3457, 0.9103], ["O", 0.4704, 0.7318, 0.8105], ["O", 0.4801, 0.5127, 0.6493], ["O", 0.3147, 0.8609, 0.8058], ["O", 0.6148, 0.9907, 0.7885], ["Zr", 0.2677, 0.3149, 0.8771], ["O", 0.0211, 0.025, 0.9604], ["Al", 0.7512, 0.8447, 0.8398], ["O", 0.4972, 0.0438, 0.6448], ["O", 0.4202, 0.5288, 0.8936], ["Al", 0.6779, 0.2182, 0.8678], ["Al", 0.4277, 0.2117, 0.8354], ["O", 0.9202, 0.5718, 0.9137], ["Zr", 0.0955, 0.985, 0.8717], ["N", 0.4414, 0.7571, 0.7449], ["Al", 0.132, 0.1305, 0.6642], ["Zr", 0.1168, 0.7617, 0.9225], ["Zr", 0.6509, 0.1741, 0.6771], ["Al", 0.7801, 0.5356, 0.9366], ["O", 0.8106, 0.1566, 0.6479], ["O", 0.8082, 0.8386, 0.6961], ["O", 0.282, 0.128, 0.6465], ["Zr", 0.9742, 0.0554, 0.7891], ["O", 0.1529, 0.2954, 0.6482], ["O", 0.8027, 0.5225, 0.7655], ["O", 0.6328, 0.9812, 0.6938], ["O", 0.0063, 0.8581, 0.9099], ["O", 0.808, 0.6315, 0.6463], ["Zr", 0.033, 0.3433, 0.6801], ["Al", 0.0988, 0.182, 0.9332], ["Zr", 0.867, 0.8859, 0.9335], ["O", 0.7869, 0.8653, 0.803], ["O", 0.7185, 0.5414, 0.7009], ["Zr", 0.673, 0.6667, 0.6707], ["O", 0.9924, 0.2319, 0.8006], ["N", 0.2292, 0.4616, 0.6989], ["Zr", 0.2698, 0.6651, 0.7821], ["O", 0.256, 0.45, 0.8456], ["O", 0.0305, 0.7576, 0.7978], ["O", 0.4861, 0.3837, 0.8486], ["O", 0.9926, 0.7949, 0.7378], ["O", 0.5417, 0.0215, 0.9527], ["Al", 0.9856, 0.4688, 0.8991], ["O", 0.4456, 0.1218, 0.6941], ["Zr", 0.8627, 0.504, 0.6743], ["O", 0.4552, 0.5303, 0.9597], ["O", 0.1678, 0.0474, 0.6968], ["O", 0.0525, 0.2097, 0.8619], ["Zr", 0.8018, 0.9862, 0.6689]]}, "definitions": "The barrier for holes is the channel's valence edge less the insulator's, and that for electrons is the insulator's conduction edge less the channel's. By our own rule, the glass's valence edge passes over one filled level for every 20 anions, which in oxides usually puts it 0.2 to 0.7 eV under the highest, and with nitrogen can put it further. Its conduction edge passes over up to as many empty levels that are spread over fewer than ten atoms.", "run_times": ["r²SCAN and HSE06 on the channel's crystal (4 atoms): 11 s on 16 vCPUs (Intel Xeon).", "melt, quench and vibrations of the glass with PET-MAD, 6 runs (110 atoms): 2,106 to 2,464 s each on 4 vCPUs (AMD EPYC).", "r²SCAN relaxation of the glass in the DFT code, 6 runs (110 atoms): 130 to 495 s each on 16 vCPUs (AMD EPYC, Intel Xeon).", "levels of the glass in the DFT code, once with HSE06 and twice with dielectric-dependent PBE0, 6 runs (110 atoms): 239 to 663 s each on 16 vCPUs (AMD EPYC, Intel Xeon).", "melt and quench of the insulator on the channel with PET-MAD, 10 runs (287 atoms): 683 to 1,564 s each on 16 vCPUs (AMD EPYC, Intel Xeon).", "r²SCAN relaxation of the stack in the DFT code, 10 runs (377 atoms): 298 to 596 s each on 16 vCPUs (AMD EPYC, Intel Xeon)."]}